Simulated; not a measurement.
{"formula": "NaAgPuS3", "space_group": "P2_1/m", "property": "magnetic ground state among collinear orders", "method": {"name": "r²SCAN", "program": "dft", "known_error": "On compounds of Ce, Yb and the actinides in our tests, it told rightly whether a magnet has a net moment or is an antiferromagnet in 29 of 41, and gave moments to 30 of 43 that have no magnetic order."}, "notes": ["The moments are spins alone, and a site's is that within a sphere whose radius is about 0.4 of its atom's shortest bond.", "A label such as S1 counts that element's sites, in the structure's order.", "The values with spin–orbit coupling rest on a further run, with no atom moved and the spins started along c. All the others leave it out. A small change in an actinide's spin doesn't show that the coupling matters little.", "A partly filled 5f shell has several states in r²SCAN, and a calculation can end in one that is up to 0.1 eV per atom above the lowest, with another gap and another ranking of the magnetic orders.", "The moments on plutonium are the spins alone, without the orbital moment, which opposes the spin and is usually as large or larger. The real moments on plutonium, and their order, may be quite different, or they may vanish. With five 5f electrons plutonium's real moment is about 1 μB at most, and with six it is zero, so a larger spin here doesn't mean a larger real moment.", "r²SCAN puts the filled 5f levels of plutonium too high and the empty ones too low, so the real gap may be much wider than r²SCAN's."], "caution": "Some of these results are doubtful; see the notes after them.", "values": {"magnetic_order": "ferromagnetic", "kind_of_order_is_decided_in_this_method": false, "net_moment_μB_per_formula_unit": 4.0, "magnetisation_T": 0.33, "site_moments_μB": {"Ag": -0.04, "Pu": 4.06, "S1": -0.1, "S2": -0.1, "S3": -0.1}, "with_spin_orbit": {"sizes_of_spin_moments_μB": {"Pu": 3.84}, "net_spin_moment_μB_per_formula_unit": 3.86}, "without_it_on_the_same_k_points": {"sizes_of_spin_moments_μB": {"Pu": 4.06}, "net_spin_moment_μB_per_formula_unit": 4.0}, "list_of_orders": [{"order": "parallel spins", "energy_meV_per_magnetic_atom": 0}, {"order": "spins opposed in none of the Pu–Pu pairs at 4.09 Å, half at 7.13 Å and all at 7.35 Å", "energy_meV_per_magnetic_atom": 0.4}, {"order": "spins opposed in none of the Pu–Pu pairs at 4.09 Å, none at 7.13 Å and all at 7.35 Å", "energy_meV_per_magnetic_atom": 2.8}, {"order": "spins opposed in none of the Pu–Pu pairs at 4.09 Å, half at 7.13 Å and none at 7.35 Å", "energy_meV_per_magnetic_atom": 3.0}, {"order": "spins opposed in all of the Pu–Pu pairs at 4.09 Å, 1/4 at 7.13 Å and half at 7.35 Å", "energy_meV_per_magnetic_atom": 17.0}]}, "structure": {"cell": {"a": 7.122, "b": 4.09, "c": 9.969, "beta": 101.52}, "sites": [["Na", "2e", 0.1305, 0.25, 0.1666], ["Ag", "2e", 0.8514, 0.25, 0.4414], ["Pu", "2e", 0.3703, 0.25, 0.8237], ["S", "2e", 0.0147, 0.25, 0.6895], ["S", "2e", 0.5147, 0.25, 0.3125], ["S", "2e", 0.721, 0.25, 0.0093]], "relaxed_in": "r²SCAN", "starting_structure": "a calculated one from the Alexandria database"}, "ground_state": {"method": "r²SCAN", "program": "dft", "energy_above_hull_meV_per_atom": 21}, "notes_on_the_results": {"notes": ["By their coarse meshes of k-points, the list's energies can be several meV off.", "The magnetic order is undecided, since the lowest states are too close to rank with confidence. One of them has opposed spins and no net moment, and the values are for another.", "This is the lowest state found from 11 collinear starts. The list's distances and energies, per Pu, are from rougher runs with fewer k-points, on the structure relaxed from parallel spins. With the full k-points, and relaxed only where that promised a gain, the best other state lies 0.4 meV per Pu higher. The gap depends on the order: in r²SCAN and on the same k-points, another state, with opposed spins and no net moment, has a gap that is 0.07 eV wider. In the rougher runs, an opposed order at +3.0 meV per Pu has a gap in r²SCAN that is 0.13 eV wider than parallel spins'. The list leaves out further states, from +6.6 up."]}}